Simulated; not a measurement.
{"formula": "AgCuZnSnTe4", "space_group": "I-4", "property": "effective masses", "method": {"name": "HSE06 with spin–orbit coupling and without phonons, as the bare bands' conductivity masses, averaged over each edge's carriers at 300 K", "program": "dft"}, "notes": ["Coordinates of k are in the reciprocal axes of the conventional cell.", "The remaining notes are on the crystal's structure and ground state.", "r²SCAN+rVV10 puts Cu's and Ag's filled d levels too high, so such a compound's gap is typically 0.6 to 1.1 eV too narrow, and can close."], "caution": "Some of these results are doubtful; see the notes after them.", "values": {"electron_mass_mₑ": 0.17, "electron_mass_in_the_lightest_direction_mₑ": 0.16, "electron_mass_in_the_heaviest_direction_mₑ": 0.19, "electron_density_of_states_mass_mₑ": 0.17, "effective_density_of_conduction_states_at_300_K_per_cm3": 1.8e+18, "hole_mass_mₑ": 0.41, "hole_mass_in_the_lightest_direction_mₑ": 0.41, "hole_mass_in_the_heaviest_direction_mₑ": 0.42, "hole_density_of_states_mass_mₑ": 0.36, "effective_density_of_valence_states_at_300_K_per_cm3": 5.5e+18}, "structure": {"cell": {"a": 6.197, "c": 12.427}, "sites": [["Ag", "2a", 0, 0, 0], ["Cu", "2b", 0, 0, 0.5], ["Zn", "2c", 0, 0.5, 0.25], ["Sn", "2d", 0, 0.5, 0.75], ["Te", "8g", 0.2263, 0.2468, 0.3807]], "relaxed_in": "r²SCAN+rVV10", "starting_structure": "a calculated one from the Open Quantum Materials Database"}, "ground_state": {"method": "r²SCAN+rVV10", "program": "dft", "energy_above_hull_meV_per_atom": 26, "magnetic_order": "none"}, "notes_on_the_results": {"notes": ["Electrons at 300 K, from the DFT code's levels in HSE06, with spin–orbit coupling. The sums are on a k-mesh of 163,296 points, which is filled where there are carriers. HSE06's levels were found at 709 distinct points, and give a gap of 0.21 eV. Of the electrons, 17% lie in one valley at Γ and 83% in two valleys at the zone-boundary point k = (0.5, 0.5, 0), 0.04 eV further from the gap.", "Over all their valleys, the conductivity mass is 0.16 mₑ in the ab plane and 0.19 along c, with a harmonic mean of 0.17. The density-of-states mass is 0.17 mₑ, and so the complexity factor is 1.0, which is that mass over the conductivity mass's harmonic mean in all three directions, both unrounded, to the power 3/2. Among the calculated states within 0.1 eV of the edge and the valleys within 0.2 eV, the next band lies at least 1.48 eV higher at the same wavevector.", "HSE06 can misplace one valley against another by 0.1 eV. The assured values, the least that are left with any one moved that far, though none beyond 0.2 eV is moved towards the edge, are 0.056 mₑ for the density-of-states mass and 0.7 for the complexity factor. With such a move either way, of the farther valleys too, or with none, the conductivity mass is estimated at 0.069 to 0.23 mₑ in whichever direction is then lightest, and 0.074 to 0.28 in the heaviest.", "By our limits, HSE06 was made self-consistent on a thinned k-mesh here. In our tests such a mesh left light masses up to 7% off where the direct gap was under 0.8 eV.", "The least direct gap is only 0.21 eV. Light masses often go nearly as that gap, and then share HSE06's error in it. Their mean at 300 K can be well above the mass at the edge itself.", "Holes at 300 K, from the DFT code's levels in HSE06, with spin–orbit coupling. The sums are on a k-mesh of 51,840 points, which is filled where there are carriers. HSE06's levels were found at 349 distinct points, and give a gap of 0.21 eV. The holes lie in one valley at Γ.", "Over all their valleys, the conductivity mass is 0.41 mₑ in the ab plane and 0.42 along c, with a harmonic mean of 0.41. The density-of-states mass is 0.36 mₑ, and so the complexity factor is 0.8, which is that mass over the conductivity mass's harmonic mean in all three directions, both unrounded, to the power 3/2. Among the calculated states within 0.1 eV of the edge, the next band lies at least 0.05 eV lower at the same wavevector.", "These values aren't quite converged: between two k-meshes the masses differ by up to 5%, and the complexity factors by up to 5%."], "on_the_method": {"known_error": "We have no test on so narrow a gap, and in our tests on 15 crystals without moments and with gaps over 1 eV, HSE06's electron masses were typically 10% from the measured ones, while holes' are less sure."}}, "run_times": {"this_property": ["HSE06 single point with band energies, 2 runs (8 atoms, 75 k-points): 86 s (bands at 2 k-points) and 98 s (bands at 3 k-points) on 16 vCPUs (AMD EPYC).", "HSE06 single point (8 atoms, 75 k-points): 57 s on 16 vCPUs (AMD EPYC).", "r²SCAN single point with band energies, 2 runs (8 atoms, 32 k-points, bands at 48 k-points): 24 to 27 s each on 4 vCPUs (AMD EPYC).", "HSE06+SOC single point with band energies, 107 runs (8 atoms, 32 k-points): from 3.7 min (bands at 3 k-points) to 31 min (bands at 10 k-points) on 16 vCPUs, summing to 20 h.", "Together these used 318 vCPU-hours."]}}